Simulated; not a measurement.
{"formula": "C2H4AlCl4Cu", "space_group": "Pna2_1", "property": "refractive index and optical absorption", "method": {"name": "r²SCAN+rVV10 by independent particles, moved to HSE06's gap, without excitons, local fields, phonons or spin–orbit coupling", "program": "dft", "known_error": "In our tests on 54 crystals with direct gaps over 1.2 eV, it missed the refractive index measured below the gap by 3% on average, while Abbe numbers were about a quarter too high, and absorption near the edge was often only half the measured."}, "notes": ["Local fields would lower the index and the absorption most for light polarised perpendicular to its chains.", "The onsets rest on HSE06's gap, which is too narrow in such halides, and leave out excitons, which lower a real edge and so take back part of that error. In our tests on five, that gap lay from 1.5 eV under the measured edge of absorption to 0.3 above it.", "The remaining notes are on the crystal's structure and ground state.", "r²SCAN binds monovalent Cu in halides too weakly against divalent Cu and the metal, by 0.3 to 0.5 eV for each Cu atom in our tests against measurement. So it makes the real CuCl, CuBr and CuI unstable, and halides with less Cu too stable.", "r²SCAN+rVV10 puts Cu's and Ag's filled d levels too high, so such a compound's gap is typically 1 to 2 eV too narrow, and can close."], "structure": {"cell": {"a": 7.172, "b": 15.785, "c": 6.921}, "sites": [["Cu", "4a", 0.0766, 0.0823, 0], ["Al", "4a", 0.187, 0.1295, 0.509], ["C", "4a", 0.0639, 0.8058, 0.5023], ["C", "4a", 0.1886, 0.8717, 0.5156], ["H", "4a", 0.0175, 0.7722, 0.6306], ["H", "4a", 0.0347, 0.7757, 0.3645], ["H", "4a", 0.2409, 0.3956, 0.8879], ["H", "4a", 0.2566, 0.3917, 0.1545], ["Cl", "4a", 0.0808, 0.9366, 0.0133], ["Cl", "4a", 0.1327, 0.2607, 0.5071], ["Cl", "4a", 0.1683, 0.5902, 0.2672], ["Cl", "4a", 0.1671, 0.5888, 0.7548]], "relaxed_in": "r²SCAN+rVV10", "starting_structure": "a measured one from the Crystallography Open Database"}, "values": {"refractive_index_at_long_wavelengths": 1.68, "electronic_permittivity": 2.83, "refractive_index_at_589_nm": 1.71, "refractive_index_at_589_nm_by_polarisation": {"along a": 1.71, "along b": 1.73, "along c": 1.67}, "birefringence_at_long_wavelengths": 0.047, "birefringence_at_589_nm": 0.053, "abbe_number": 44, "onset_of_direct_absorption_at_1_per_μm_eV": 5.44, "onset_above_band_gap_eV": 0.06, "onset_of_direct_absorption_at_10_per_μm_eV": 5.58, "direct_absorption_at_589_nm_per_μm": 0, "efficiency_of_an_ideal_solar_cell_0.5_μm_thick_by_direct_absorption_percent": 0.0}, "ground_state": {"method": "r²SCAN+rVV10", "program": "dft", "energy_above_hull_meV_per_atom": 63, "magnetic_order": "none"}, "notes_on_the_results": {"notes": ["Every transition is moved up by 1.49 eV, which makes the least direct gap 5.39 eV, as in HSE06. That is also its band gap, to within 0.02 eV.", "The transition across r²SCAN+rVV10's least direct gap, at Γ, is weak: its Kane energy 2|p|²/m is 0.10 eV, as a mean over polarisations (0.00 along a, 0.00 along b and 0.31 along c). That is summed over the 2 transitions within about 0.03 eV of the lowest. The first transition at that point whose mean Kane energy is 1 eV or more lies 0.96 eV higher.", "Some polarisation reaches 1 per μm at 5.40 eV, and at 5.48 eV all of them do, a spread of 0.09 eV. By axis, it is first reached at 5.47 eV along a, 5.48 eV along b and 5.40 eV along c.", "Up to 12 eV, the mean ε₂, smoothed by 0.1 eV, has peaks of 1.2 at 5.9 eV, 1.6 at 6.5 eV and 2.4 at 8.1 eV.", "The remaining notes are on the crystal's structure and ground state.", "Its volume ends 6% smaller than in the measured structure from which it began. The calculation leaves out thermal and zero-point expansion."]}, "run_times": {"this_property": ["HSE06 single point with band energies (48 atoms, 8 k-points, bands at 5 k-points): 54 s on 32 vCPUs (AMD EPYC).", "r²SCAN+rVV10 single point with independent-particle optics (48 atoms, 24 k-points, 283 bands, k·p interpolation between the k-points): 79 s on 16 vCPUs (AMD EPYC).", "r²SCAN+rVV10 single point with independent-particle optics (48 atoms, 24 k-points, 1 k-point for the optics, 88 empty bands): 39 s on 16 vCPUs (AMD EPYC).", "Together these used 60 vCPU-minutes."]}}